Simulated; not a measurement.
{"formula": "HfGa4Al", "space_group": "P2_1/m", "property": "Bader charges", "method": {"name": "r²SCAN, with Bader's analysis of the density", "program": "our DFT code", "known_error": "In our tests on over 100 crystals, our DFT code's and VASP's mean charges of an element differed by 0.01 e in the median, and by about 0.3 e at most, in perchlorates, where our DFT code's match a calculation with all the electrons."}, "notes": ["Sites are numbered by element in the order of the structure's list, and are given only where an element's atoms differ by 0.05 e or more.", "A Bader charge is not an oxidation state: in a salt it's usually smaller, and in an alloy it also counts how the atoms share the space.", "Our own script averages the atoms' charges, and gives any maximum of the density on a bond between two like atoms of a non-metal or metalloid to those atoms.", "Electrons between the atoms, as in an electride, count as an atom's unless the density has a maximum there.", "The values leave out spin–orbit coupling."], "structure": {"cell": {"a": 5.163, "b": 5.562, "c": 7.354, "beta": 100.34}, "sites": [["Hf", "2e", 0.0853, 0.25, 0.3346], ["Ga", "2a", 0, 0, 0], ["Ga", "2e", 0.5087, 0.25, 0.0419], ["Ga", "4f", 0.3906, 0.0065, 0.6484], ["Al", "2e", 0.8685, 0.25, 0.6795]], "relaxed_in": "r²SCAN", "starting_structure": "a calculated one from the Alexandria database"}, "values": {"mean_charges_e": {"Hf": 1.16, "Ga": -0.41, "Al": 0.48}, "charges_of_unlike_sites_e": {"Ga1": -0.54, "Ga2": -0.07, "Ga3": -0.52}, "mean_basin_volumes_Å3": {"Hf": 15.7, "Ga": 18.6, "Al": 13.9}}, "ground_state": {"method": "r²SCAN", "program": "our DFT code", "energy_above_hull_meV_per_atom": 121, "magnetic_order": "none"}, "run_times": {"this_property": ["Our DFT code, r²SCAN single point with Bader charges (12 atoms, 420 k-points): 16 s on 16 vCPUs (AMD EPYC)."]}}